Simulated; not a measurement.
{"formula": "LaFeCoGe2", "space_group": "I-4m2", "property": "relaxed structure and formation energy", "method": {"name": "r²SCAN", "program": "dft", "known_error": "On magnetic metals in our tests, it missed measured formation enthalpies by 0.08 eV per atom and volumes by 2% on average. Its competing phases and elements may have used any of our builds. Put on one zero, their energies agreed within 0.13 meV per atom in nine of ten, but about one magnetic run in fifty ended in another state."}, "notes": ["A learned potential took the relaxation's first steps, and DFT finished it. No distortion of lower symmetry was looked for, except any that an order of spins or orbitals brings, so the crystal may be unstable against one.", "The hull is built from a list of measured and predicted phases of these elements, in the same method. Most of those were relaxed by a learned potential and then loosely by DFT, which in a few left the potential's cell as it was.", "In our tests the cohesive energies of 22 transition metals missed by 0.4 eV per atom on average, and a compound carries its elements' errors in proportion.", "The states at the Fermi level are averaged over about 0.1 eV.", "Our list of phases has no other structure of this formula, so none was compared.", "r²SCAN puts the magnetic metals Cr, Fe and Co too low in energy beside many of their compounds, so one that has been made can seem unstable, most of all where that element is among its competing phases. In our tests, the formation energies of CoSb, Co₂P, Zr₂Co, HfCo₂, FeGe, FeSi and Cr₃Si lay about 0.1 to 0.2 eV per atom above measured ones, but those of Pt's alloys with Cr or Fe (CrPt₃, FePt, FePt₃ and Fe₃Pt) lay about as far below.", "r²SCAN can give a metal moments that are too large, or that the real one lacks, and can choose the wrong order."], "caution": "Some of these results are doubtful; see the notes after them.", "values": {"formation_energy_eV_per_atom": -0.476, "energy_above_hull_meV_per_atom": 79, "cohesive_energy_eV_per_atom": 4.69, "band_gap_eV": 0.0, "states_at_fermi_level_per_eV_per_atom": 0.51, "unenhanced_sommerfeld_coefficient_mJ_per_K2_per_mol_of_atoms": 1.2, "density_g_per_cm3": 7.4, "volume_Å3_per_atom": 17.9, "magnetic_order": "antiferromagnetic", "kind_of_order_is_decided_in_this_method": true, "net_moment_μB_per_formula_unit": 0.0, "dimensions_of_bonding": 3, "is_polar": false, "nearest_neighbours_Å": {"Co–Ge": 2.41, "Fe–Ge": 2.41, "La–Ge": 3.24}, "neighbours": {"La": "8 Ge at 3.24 Å, 4 Fe at 3.32 Å and 4 Co at 3.32 Å [2 more Ge at 3.83 Å]", "Fe": "4 Ge at 2.41 Å, 4 Co at 2.94 Å and 4 La at 3.32 Å", "Co": "4 Ge at 2.41 Å, 4 Fe at 2.94 Å and 4 La at 3.32 Å", "Ge": "2 Fe at 2.41 Å, 2 Co at 2.41 Å, 1 Ge at 2.74 Å and 4 La at 3.24 Å [1 more La at 3.83 Å]"}, "lowest_mixture_of_other_formulas": [{"formula": "La3Ge5", "space_group": "Fdd2", "share_of_atoms": 0.404, "formation_energy_eV_per_atom": -0.855, "structure_is_from": "the Materials Project"}, {"formula": "Fe9Co7", "space_group": "Pm-3m", "share_of_atoms": 0.346, "formation_energy_eV_per_atom": -0.205, "structure_is_from": "the Materials Project"}, {"formula": "LaCoGe3", "space_group": "I4mm", "share_of_atoms": 0.243, "formation_energy_eV_per_atom": -0.569, "structure_is_from": "the Materials Project"}, {"formula": "Fe3Ge", "space_group": "Pm-3m", "share_of_atoms": 0.007, "formation_energy_eV_per_atom": -0.075, "structure_is_from": "the Materials Project"}], "energy_above_that_mixture_meV_per_atom": 79}, "structure": {"cell": {"a": 4.151, "c": 10.388}, "sites": [["La", "2a", 0, 0, 0], ["Fe", "2c", 0, 0.5, 0.25], ["Co", "2d", 0, 0.5, 0.75], ["Ge", "4e", 0, 0, 0.3682]], "relaxed_in": "r²SCAN", "before_relaxation": {"source": "a calculated one from the Alexandria database", "space_group": "I-4m2", "cell": {"a": 4.095, "c": 10.305}, "sites": [["La", "2a", 0, 0, 0], ["Fe", "2c", 0, 0.5, 0.25], ["Co", "2d", 0, 0.5, 0.75], ["Ge", "4e", 0, 0, 0.3625]]}}, "notes_on_the_results": {"notes": ["The formation energy is relative to double hcp La, ferromagnetic bcc Fe, ferromagnetic fcc Co (lower in r²SCAN than its usual form) and diamond Ge.", "In its magnetic order, a distortion strains the crystal by up to 0.8%, which is averaged out in the structure that is given."]}, "run_times": {"relaxation_and_ground_state": ["The learned potential PET-OMat, first guess at the structure, which DFT may not use (5 atoms): 11 s on 4 vCPUs (AMD EPYC).", "r²SCAN single point, 10 runs: from 7 s (5 atoms, 512 k-points, light settings) to 29 s (10 atoms, 256 k-points, spin-polarised, light settings) on 4 vCPUs (AMD EPYC), summing to 3.2 min.", "r²SCAN single point, 7 runs (spin-polarised): from 14 s (10 atoms, 288 k-points, light settings) to 41 s (20 atoms, 243 k-points) on 16 vCPUs (AMD EPYC), summing to 2.5 min.", "r²SCAN relaxation, 2 runs (5 atoms, 6 steps): 15 s (400 k-points) and 45 s (512 k-points, spin-polarised) on 4 vCPUs (AMD EPYC).", "r²SCAN relaxation, 3 runs (spin-polarised): from 16 s (10 atoms, 200 k-points, 5 steps) to 56 s (20 atoms, 100 k-points, 6 steps) on 16 vCPUs (AMD EPYC), summing to 92 s.", "r²SCAN single point (5 atoms, 512 k-points, spin-polarised, light settings): 35 s on 4 vCPUs (AMD EPYC).", "r²SCAN single point with band energies (10 atoms, 560 k-points, bands at 207 k-points, spin-polarised): 44 s on 16 vCPUs (AMD EPYC).", "Together these used 96 vCPU-minutes."]}}